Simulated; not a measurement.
{"material": "amorphous SiO₂/largely crystalline HfO₂ with an oxide layer of 75% Lu and 25% Ga", "family": "dipole layers between amorphous silica and largely crystalline hafnia", "design": {"dopant": "Ga", "codopant": "Lu", "share": 75}, "added_cations_1e14_per_cm2": {"Ga": 1.81, "Lu": 5.44}, "method": "Learned potentials made this structure. NEP89 quenched the two films, and PET-MAD relaxed them, and then, with every mass set to 25 u, melted the middle of the stack at 5000 K, held it at 3200 K for 4.5 ps, cooled it to 1400 K in 9 ps and then to 100 K, and relaxed it. r²SCAN at 500 eV (PAW, Γ point, dipole correction) then relaxed it for up to 12 steps, towards 0.12 eV/Å. Atoms tagged 0 stayed where the potentials put them, and those tagged 2 moved as one body. The undoped stacks' and crystalline oxides' values were calculated beforehand in the DFT code, with the same PAW files. A threshold shift is the vacuum step of a blank, which is the same stack with a layer of HfO₂, less this stack's.", "check_against_measurements": "This method missed its check: for six elements, differences between mean shifts were 0.32 V off, where 0.25 was allowed and predicting no change gives 0.44. That supports a large change's direction, and not its size. The other quantities are unchecked. No measured shift was compared for Ga. No measured shift was compared for Lu.", "limits": "There is no silicon channel, gate metal or fixed charge, and the layer was put at the interface by hand. The potentials have no explicit long-range electrostatics. PET-MAD's energies favour large dipoles more than r²SCAN's do, so it probably exaggerates differences between layers. The slab's free faces can set its gap. The melt's height is fixed by an assumed volume for each oxide, which the added thickness mostly repeats.", "note": "This is one small glass. Its step scatters from glass to glass by 0.6 to 1.2 V, depending on the layer, so only the mean of many is a prediction. A state's shares are as the DFT code divides it among the atoms, and another division would give other shares.", "zero_of_the_shifts": "The blank only adds HfO₂ to HfO₂, which should shift nothing, yet its vacuum step lies 0.26 ± 0.05 V from that of the stack with no layer, for an unknown cause. So the zero of these shifts is unsure by about that much, and those from the blank were mostly more negative than the measured ones. This layer's mean shift is negative from the blank and positive from the stack with no layer, so the calculation doesn't show which way it moves a threshold.", "threshold_shift_of_all_cells_V": {"mean": -0.138, "standard_error": 0.07, "cells": 128, "mean_from_the_stack_with_no_layer": 0.127}, "r2SCAN": {"vacuum_step_hafnia_less_silica_eV": -1.276, "slab_gap_eV": 3.955, "highest_filled_state_shares": {"O": 0.93, "Si": 0.02, "Hf": 0.0, "Ga": 0.0, "Lu": 0.05}, "lowest_empty_state_shares": {"O": 0.4, "Si": 0.0, "Hf": 0.55, "Ga": 0.0, "Lu": 0.04}, "threshold_shift_V": -0.152, "largest_force_left_eV_per_angstrom": 0.101, "dopants": {"Ga": {"effective_coordination_number": 3.98, "oxygen_bond_angstrom": 1.848, "share_of_its_oxygens_on_Si": 0.57, "share_of_its_oxygens_on_Hf": 0.57}, "Lu": {"effective_coordination_number": 5.23, "oxygen_bond_angstrom": 2.218, "share_of_its_oxygens_on_Si": 0.5, "share_of_its_oxygens_on_Hf": 0.58}}, "Si_O_Si_bridges": 41, "oxygens_on_one_Si": 14, "O_O_bonds": 0}, "structure_from_the_learned_potentials": {"cell_angstrom": [10.5, 10.5, 29.0], "elements": "O Si Si Si O O O Si O O O Si Si O Si O Si Si Si O Si O O Si O O O Si Si O O O O O Si O O Si O O Si O O O O Si O O Si O O O O Si O Si O O O Si Si O O Si O O O O O O O O O O O O O O O Hf O O O Hf O O O Hf O O Hf O Hf O O O O Hf O O O Hf O O Hf O O Hf Hf Hf O O O Hf O Hf O O O O O Hf Hf Hf Hf O O O Hf Hf O O Hf O O O Hf Hf Hf O Hf O O O O O O O Ga O O O O Lu Ga Lu Lu O Lu O Lu O Lu O", "tags": "00111100000110111001000110100110001110100111110011010100111110001101111012212111111212121221211121122221122121122121221212122111122212221121222111111111111111111111", "positions_angstrom": [[3.377, 3.662, 5.908], [4.443, 4.417, 6.892], [7.187, 6.624, 9.063], [2.861, 4.796, 14.814], [7.853, 9.912, 11.418], [3.89, 7.205, 12.788], [4.053, 10.207, 8.356], [3.452, 9.07, 7.354], [10.32, 10.194, 5.721], [0.429, 7.787, 7.004], [9.6, 4.135, 7.219], [4.903, 1.993, 11.789], [4.894, 10.287, 9.756], [0.727, 4.237, 5.264], [8.405, 7.244, 16.441], [4.153, 0.732, 10.968], [0.936, 8.006, 11.276], [1.226, 7.245, 8.353], [0.24, 4.218, 8.338], [10.362, 9.748, 13.962], [5.361, 7.169, 6.836], [0.87, 9.965, 8.176], [9.397, 2.346, 5.23], [8.817, 8.975, 10.421], [0.699, 1.239, 10.09], [4.699, 8.564, 6.449], [8.424, 2.034, 10.56], [9.644, 3.925, 5.632], [10.428, 0.563, 8.851], [4.269, 2.234, 13.207], [9.195, 10.172, 9.397], [4.219, 6.012, 6.769], [7.773, 5.666, 7.864], [6.551, 6.678, 5.844], [1.272, 2.245, 11.233], [4.949, 3.241, 10.767], [9.963, 3.935, 9.689], [0.819, 9.331, 6.676], [7.457, 7.408, 15.136], [2.749, 7.837, 8.191], [1.814, 3.294, 6.11], [8.251, 7.77, 9.543], [1.782, 1.419, 12.554], [6.107, 5.353, 12.983], [0.014, 3.011, 11.917], [2.979, 6.034, 12.116], [6.019, 4.172, 6.499], [0.948, 5.666, 8.449], [7.318, 0.888, 10.823], [6.347, 0.559, 9.55], [9.992, 1.498, 7.598], [1.448, 6.612, 11.892], [1.41, 1.772, 5.7], [3.729, 3.995, 10.015], [2.364, 9.515, 6.225], [7.235, 5.285, 6.354], [2.824, 4.82, 13.187], [2.374, 3.164, 10.481], [0.688, 7.868, 9.71], [9.219, 3.396, 11.021], [7.26, 5.697, 11.934], [4.112, 3.984, 8.416], [5.928, 7.349, 8.364], [10.37, 1.303, 6.016], [6.743, 5.8, 10.36], [9.711, 2.685, 17.144], [1.483, 3.366, 7.708], [9.921, 8.584, 11.594], [5.04, 8.923, 10.55], [8.34, 4.447, 11.81], [3.51, 5.471, 10.676], [8.346, 4.826, 5.238], [4.019, 5.666, 15.46], [3.343, 5.258, 21.952], [10.342, 0.007, 21.949], [5.102, 1.053, 20.126], [6.842, 7.785, 21.762], [4.864, 6.544, 20.06], [4.582, 8.494, 16.031], [3.202, 1.541, 19.429], [10.236, 10.48, 18.182], [1.522, 9.003, 16.284], [9.396, 3.83, 19.32], [10.343, 3.784, 23.338], [1.147, 4.933, 17.974], [8.591, 2.49, 23.709], [4.164, 3.116, 18.465], [1.592, 1.12, 22.232], [1.692, 2.357, 18.15], [5.092, 7.742, 23.717], [3.343, 3.782, 23.334], [6.609, 0.635, 17.77], [5.094, 1.12, 22.232], [3.439, 10.416, 18.268], [1.374, 1.21, 20.198], [8.357, 10.18, 15.438], [3.341, 2.531, 21.748], [5.413, 2.114, 17.17], [0.007, 7.388, 18.647], [1.596, 4.93, 23.768], [3.342, 0.004, 21.946], [8.593, 6.376, 22.249], [1.592, 2.49, 23.702], [8.64, 6.369, 20.181], [10.281, 10.155, 16.007], [8.593, 10.187, 23.766], [10.343, 5.26, 21.956], [6.888, 7.218, 19.477], [10.342, 9.04, 23.344], [8.084, 4.227, 17.722], [2.979, 10.274, 14.136], [5.093, 2.489, 23.704], [10.335, 2.535, 21.75], [1.038, 3.235, 16.541], [5.093, 4.929, 23.767], [10.313, 9.047, 19.71], [10.334, 7.787, 21.763], [8.59, 7.744, 23.724], [3.018, 7.171, 18.152], [6.841, 2.533, 21.749], [1.765, 5.931, 20.247], [8.592, 1.123, 22.234], [6.862, 0.001, 19.663], [5.095, 6.372, 22.245], [6.844, 3.782, 23.337], [7.417, 7.923, 17.557], [4.7, 0.867, 15.839], [2.911, 3.215, 15.348], [3.288, 9.864, 16.26], [3.343, 9.038, 23.341], [6.845, 5.258, 21.954], [1.594, 10.185, 23.762], [10.439, 5.565, 19.594], [5.092, 10.185, 23.763], [1.59, 7.744, 23.716], [8.594, 4.931, 23.77], [3.558, 8.372, 19.636], [10.234, 1.905, 19.13], [6.843, 9.038, 23.343], [8.589, 1.135, 20.06], [1.593, 6.373, 22.246], [6.844, 0.005, 21.949], [3.34, 7.783, 21.76], [8.928, 5.724, 16.761], [6.041, 9.07, 13.778], [7.946, 7.089, 12.366], [6.785, 3.288, 16.581], [1.978, 9.147, 11.772], [2.868, 1.709, 14.228], [9.79, 8.031, 16.149], [1.188, 1.301, 15.543], [1.374, 5.145, 15.438], [1.751, 9.055, 20.022], [8.253, 8.823, 13.493], [1.357, 10.192, 13.146], [3.399, 5.255, 19.036], [6.454, 9.564, 16.055], [6.78, 5.394, 18.544], [4.353, 9.275, 12.478], [8.219, 8.997, 19.824], [5.462, 6.783, 14.347], [6.408, 1.429, 12.045], [1.162, 6.917, 16.839], [5.566, 8.919, 19.426]]}, "structure_after_r2SCAN": {"cell_angstrom": [10.5, 10.5, 29.0], "elements": "O Si Si Si O O O Si O O O Si Si O Si O Si Si Si O Si O O Si O O O Si Si O O O O O Si O O Si O O Si O O O O Si O O Si O O O O Si O Si O O O Si Si O O Si O O O O O O O O O O O O O O O Hf O O O Hf O O O Hf O O Hf O Hf O O O O Hf O O O Hf O O Hf O O Hf Hf Hf O O O Hf O Hf O O O O O Hf Hf Hf Hf O O O Hf Hf O O Hf O O O Hf Hf Hf O Hf O O O O O O O Ga O O O O Lu Ga Lu Lu O Lu O Lu O Lu O", "tags": "00111100000110111001000110100110001110100111110011010100111110001101111012212111111212121221211121122221122121122121221212122111122212221121222111111111111111111111", "positions_angstrom": [[3.377, 3.662, 5.908], [4.443, 4.417, 6.892], [7.161, 6.59, 9.064], [2.432, 4.412, 14.665], [7.804, 9.852, 11.375], [3.649, 6.97, 12.789], [4.053, 10.207, 8.356], [3.452, 9.07, 7.354], [10.32, 10.194, 5.721], [0.429, 7.787, 7.004], [9.6, 4.135, 7.219], [4.967, 1.961, 11.757], [4.883, 10.24, 9.763], [0.727, 4.237, 5.264], [8.104, 6.722, 16.339], [4.194, 0.683, 10.998], [0.824, 7.935, 11.272], [1.226, 7.245, 8.353], [0.24, 4.218, 8.338], [10.21, 9.656, 13.937], [5.361, 7.169, 6.836], [0.87, 9.965, 8.176], [9.397, 2.346, 5.23], [8.788, 8.949, 10.371], [0.692, 1.173, 10.108], [4.699, 8.564, 6.449], [8.475, 1.942, 10.451], [9.644, 3.925, 5.632], [10.428, 0.563, 8.851], [4.404, 2.242, 13.203], [9.186, 10.14, 9.36], [4.219, 6.012, 6.769], [7.773, 5.666, 7.864], [6.551, 6.678, 5.844], [1.283, 2.162, 11.26], [4.934, 3.209, 10.738], [9.975, 3.925, 9.695], [0.819, 9.331, 6.676], [7.112, 7.016, 15.089], [2.749, 7.837, 8.191], [1.814, 3.294, 6.11], [8.23, 7.728, 9.528], [1.814, 1.32, 12.542], [5.982, 5.206, 12.895], [-0.006, 2.919, 11.908], [2.726, 5.844, 12.062], [6.019, 4.172, 6.499], [0.948, 5.666, 8.449], [7.336, 0.84, 10.759], [6.336, 0.49, 9.52], [9.992, 1.498, 7.598], [1.237, 6.488, 11.831], [1.41, 1.772, 5.7], [3.689, 3.925, 9.993], [2.364, 9.515, 6.225], [7.235, 5.285, 6.354], [2.487, 4.573, 13.043], [2.368, 3.053, 10.45], [0.661, 7.879, 9.692], [9.217, 3.309, 10.987], [7.192, 5.542, 11.904], [4.112, 3.984, 8.416], [5.928, 7.349, 8.364], [10.37, 1.303, 6.016], [6.705, 5.732, 10.331], [9.416, 2.125, 17.051], [1.483, 3.366, 7.708], [9.826, 8.519, 11.569], [4.971, 8.85, 10.521], [8.242, 4.268, 11.779], [3.367, 5.388, 10.638], [8.346, 4.826, 5.238], [3.638, 5.214, 15.334], [2.972, 4.592, 21.883], [9.971, -0.659, 21.88], [4.783, 0.502, 20.015], [6.47, 7.119, 21.692], [4.503, 5.902, 19.994], [4.241, 8.243, 15.918], [2.802, 1.038, 19.451], [9.893, 9.91, 18.162], [1.266, 8.458, 16.151], [9.038, 3.27, 19.22], [9.972, 3.118, 23.268], [0.792, 4.43, 17.865], [8.22, 1.824, 23.64], [3.814, 2.617, 18.527], [1.221, 0.455, 22.162], [1.322, 2.009, 18.306], [4.72, 7.077, 23.648], [2.972, 3.116, 23.265], [6.285, -0.083, 17.718], [4.723, 0.454, 22.162], [3.087, 9.999, 18.211], [0.983, 0.531, 20.137], [8.115, 9.722, 15.405], [2.97, 1.865, 21.679], [5.123, 1.514, 17.427], [-0.37, 6.842, 18.578], [1.225, 4.264, 23.699], [2.971, -0.662, 21.877], [8.221, 5.71, 22.18], [1.22, 1.824, 23.633], [8.269, 5.744, 20.119], [10.032, 9.658, 16.016], [8.222, 9.521, 23.696], [9.972, 4.594, 21.887], [6.548, 6.592, 19.403], [9.97, 8.374, 23.275], [7.796, 3.673, 17.585], [2.865, 10.086, 14.086], [4.721, 1.823, 23.634], [9.964, 1.869, 21.681], [0.752, 2.681, 16.531], [4.722, 4.263, 23.698], [9.973, 8.484, 19.681], [9.962, 7.121, 21.694], [8.218, 7.078, 23.654], [2.687, 6.598, 18.08], [6.47, 1.867, 21.68], [1.388, 5.324, 20.182], [8.221, 0.457, 22.165], [6.523, -0.651, 19.622], [4.723, 5.706, 22.176], [6.473, 3.116, 23.268], [7.143, 7.354, 17.516], [4.187, 0.802, 15.882], [2.41, 2.807, 15.109], [2.864, 9.574, 16.215], [2.971, 8.372, 23.272], [6.473, 4.592, 21.884], [1.222, 9.519, 23.693], [10.08, 5.016, 19.484], [4.72, 9.519, 23.694], [1.218, 7.078, 23.646], [8.223, 4.265, 23.7], [3.222, 7.739, 19.59], [9.879, 1.336, 19.093], [6.471, 8.372, 23.274], [8.232, 0.521, 20.002], [1.221, 5.707, 22.176], [6.472, -0.661, 21.88], [2.969, 7.117, 21.691], [8.58, 5.182, 16.591], [5.857, 8.814, 13.725], [7.954, 6.873, 12.362], [6.441, 2.619, 16.662], [1.87, 9.033, 11.825], [3.271, 1.419, 14.277], [9.486, 7.523, 16.051], [1.026, 0.654, 15.959], [0.979, 4.735, 15.329], [1.42, 8.435, 19.948], [8.06, 8.644, 13.42], [1.216, 10.176, 13.151], [2.995, 4.66, 18.947], [6.244, 8.976, 16.032], [6.482, 4.824, 18.416], [4.186, 9.024, 12.433], [7.881, 8.372, 19.81], [5.109, 6.415, 14.334], [6.488, 1.455, 11.981], [0.837, 6.414, 16.752], [5.205, 8.305, 19.388]]}, "run_times": ["melt and quench of 2 cells with the learned potential PET-MAD, 64 runs (164 atoms): 2,304 to 6,166 s each on 4 vCPUs (AMD EPYC, Intel Xeon).", "r²SCAN relaxation, 128 runs (164 atoms): 111 to 1,505 s each on 16 vCPUs (AMD EPYC, Intel Xeon).", "HSE06 single point, 4 runs (164 atoms): 470 to 1,416 s each on 16 vCPUs (AMD EPYC, Intel Xeon)."]}